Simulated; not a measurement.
{"formula": "FrAmTe4", "space_group": "P4/nbm", "property": "altermagnetism and spin splitting", "method": {"name": "r²SCAN+rVV10", "program": "dft", "known_error": "Its classing of a given order agreed with a second analysis for all 137 antiferromagnets in our tests, so it is as sure as the calculated order and structure."}, "notes": ["In the calculated order, spins are opposed in half of the Am–Am pairs at 4.84 Å and in all at 6.85 Å. The real crystal's pattern can be another.", "The values leave out spin–orbit coupling.", "The remaining notes are on the crystal's structure and ground state.", "Nearly all the compounds of Am and Fr from which the hull is built are copies of like elements' compounds, so a missing competing phase is likelier than usual.", "A partly filled 5f shell has several states in r²SCAN, and a calculation can end in one that is up to 0.1 eV per atom above the lowest, with another gap and another ranking of the magnetic orders. In our tests, r²SCAN's volumes for metals with moments on americium ran from 4 to 15% too large. In our tests against measurement, r²SCAN bound trivalent americium too weakly, by about 0.8 eV for each Am atom, and tetravalent by 0.4. So it can make americium divalent where it really isn't.", "The moments on americium are the spins alone, without the orbital moment. In trivalent americium, the usual kind, the orbital moment cancels the spin, so americium may really have no moment.", "DFT can miss strong correlation in the 5f bands of americium, so the real states at the Fermi level may be quite different.", "r²SCAN+rVV10 can give a metal moments that are too large, or that the real one lacks, and can choose the wrong order."], "caution": "The crystal's structure or ground state is in some doubt; see the notes after the results.", "values": {"is_altermagnet": false, "largest_spin_moment_within_a_sphere_μB": 6.36}, "structure": {"origin_choice": 2, "cell": {"a": 6.851, "c": 9.852}, "sites": [["Fr", "2a", 0.25, 0.25, 0], ["Am", "2b", 0.25, 0.25, 0.5], ["Te", "8m", 0.106, 0.894, 0.3028]], "relaxed_in": "r²SCAN+rVV10", "starting_structure": "a guess, made by putting other elements into another crystal's structure, with its cell estimated from like compounds, by learned potentials and a fit to DFT's volumes"}, "ground_state": {"method": "r²SCAN+rVV10", "program": "dft", "energy_above_hull_meV_per_atom": 10, "magnetic_order": "antiferromagnetic", "kind_of_order_is_decided_in_this_method": false}, "notes_on_the_results": {"notes": ["It isn't an altermagnet, since a translation takes one spin's atoms to the other's, which makes the two spins' bands the same at every k-point. None of the orders that were searched is one.", "The remaining notes are on the crystal's structure and ground state.", "The magnetic order is undecided, since the lowest states are too close to rank with confidence.", "In its magnetic order, a distortion strains the crystal by up to 0.3%, which is averaged out in the structure that is given.", "Spin–orbit coupling takes the ground state's density of states at the Fermi level from 0.49 to 0.88 per eV per atom. So large a change may come from a sharp peak, and is then unreliable."]}}